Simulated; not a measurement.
{"formula": "K7O2Cl3", "space_group": "I4/mmm", "property": "electric field gradients and quadrupole couplings", "method": {"name": "r²SCAN+rVV10", "program": "dft", "known_error": "In our tests on 74 crystals, 83 quadrupole couplings of various elements lay typically 10% from the measured ones, and within 25% four times in five, though small ones can be far off."}, "notes": ["The gradients are for atoms at rest. Vzz is the tensor's principal value of largest size. A coupling is the size of eQVzz/h, for the isotope's tabulated quadrupole moment Q (Stone, IAEA, INDC(NDS)-0833, 2021). A site's number counts its element's sites in the structure's order.", "The remaining notes are on the crystal's structure and ground state.", "The gap in r²SCAN+rVV10 is typically 20 to 30% too narrow, by our tests."], "values": {"sites": {"K1": {"Vzz_1e21_V_per_m2": -9.77, "asymmetry": 0.0, "isotope": "39K", "quadrupole_coupling_size_MHz": 14.3, "highest_NQR_line_MHz": 7.13}, "K2": {"Vzz_1e21_V_per_m2": -6.15, "asymmetry": 0.0, "isotope": "39K", "quadrupole_coupling_size_MHz": 8.97, "highest_NQR_line_MHz": 4.49}, "K3": {"Vzz_1e21_V_per_m2": -9.97, "asymmetry": 0.07, "isotope": "39K", "quadrupole_coupling_size_MHz": 14.5, "highest_NQR_line_MHz": 7.28}, "O": {"Vzz_1e21_V_per_m2": 0.72, "asymmetry": 0.0, "isotope": "17O", "quadrupole_coupling_size_MHz": 0.449, "highest_NQR_line_MHz": 0.135}, "Cl1": {"Vzz_1e21_V_per_m2": -0.75, "asymmetry": 0.0, "Vzz_axis": "along c", "isotope": "35Cl", "quadrupole_coupling_size_MHz": 1.48, "highest_NQR_line_MHz": 0.739}, "Cl2": {"Vzz_1e21_V_per_m2": -0.88, "asymmetry": 0.0, "Vzz_axis": "along c (towards a neighbouring K)", "isotope": "35Cl", "quadrupole_coupling_size_MHz": 1.75, "highest_NQR_line_MHz": 0.874}}}, "structure": {"cell": {"a": 5.069, "c": 25.783}, "sites": [["K", "2a", 0, 0, 0], ["K", "4e", 0, 0, 0.1964], ["K", "8g", 0, 0.5, 0.0969], ["O", "4e", 0, 0, 0.0999], ["Cl", "2b", 0, 0, 0.5], ["Cl", "4e", 0, 0, 0.3176]], "relaxed_in": "r²SCAN+rVV10", "starting_structure": "a calculated one from the Alexandria database"}, "ground_state": {"method": "r²SCAN+rVV10", "program": "dft", "energy_above_hull_meV_per_atom": 36, "magnetic_order": "none"}, "notes_on_the_results": {"notes": ["By Löwdin's projections, Cl1's p orbital along the axis of Vzz holds 1.93 electrons, and the two across it 1.92 each on average; Cl2's p orbital along the axis of Vzz holds 1.93 electrons, and the two across it 1.93 each on average. These counts move charge from anions to cations, so they compare only between sites with like neighbours, and to about 0.03 electron. In our tests an imbalance of under 0.2 electron followed the gradient poorly."]}, "run_times": {"this_property": ["r²SCAN+rVV10 single point with electric field gradients (12 atoms, 128 k-points): 22 s on 4 vCPUs (Intel Xeon).", "r²SCAN+rVV10 single point (12 atoms, 128 k-points): 34 s on 4 vCPUs (Intel Xeon).", "Together these used 3.7 vCPU-minutes."]}}